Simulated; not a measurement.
{"formula": "NbMo2Te4Se2", "space_group": "R3m", "property": "magnetic moments under pressure", "method": {"name": "r²SCAN+rVV10, from cells of slightly less and more volume with the shape and atoms relaxed, at 0 K", "program": "dft", "known_error": "In our tests of r²SCAN on three strongly magnetic metals, the net moment's fall with pressure was within 12% of the measured one in two of them, but three times too small in YFe₂, and in 29 crystals whose d ln m/d ln V was 1 or more, another meta-GGA found no magnetic order in half, and typically differed by a factor of two in the rest."}, "notes": ["Its molecules, chains or layers are only weakly bound to one another, so the modulus, and any slope per GPa, is rough.", "The values leave out spin–orbit coupling."], "caution": "The crystal's structure or ground state is in some doubt; see the notes after the results.", "values": {"log_moment_slope_with_log_volume": 1.37, "hydrostatic_bulk_modulus_GPa": 32.4}, "structure": {"cell": {"a": 3.518, "c": 61.637}, "sites": [["Nb", "3a", 0, 0, 0], ["Mo", "3a", 0, 0, 0.2246], ["Mo", "3a", 0, 0, 0.4431], ["Te", "3a", 0, 0, 0.0805], ["Te", "3a", 0, 0, 0.139], ["Te", "3a", 0, 0, 0.5287], ["Te", "3a", 0, 0, 0.5872], ["Se", "3a", 0, 0, 0.3066], ["Se", "3a", 0, 0, 0.3602]], "relaxed_in": "r²SCAN+rVV10", "starting_structure": "a calculated one from the Alexandria database"}, "ground_state": {"method": "r²SCAN+rVV10", "program": "dft", "energy_above_hull_meV_per_atom": 3, "magnetic_order": "antiferromagnetic"}, "notes_on_the_results": {"notes": ["With 2% less and more volume (steps of 0.02 in ln V), and the shape and atoms relaxed, in the same magnetic order, the pressure changes by +0.70 and −0.59 GPa, which is a bulk modulus of 32.4 GPa. Each 1% of volume changes a by 0.12% and c by 0.76%.", "The integral of the spin density's size, which is 0.08 μB per atom, changes by −3.26% when squeezed and by +2.20% when stretched, so d ln m/d ln V is 1.37.", "The remaining notes are on the crystal's structure and ground state.", "The crystal's relaxation began in space group P3m1 with 9 atoms in the primitive cell, and didn't keep that symmetry.", "DFT often gives a metal weak moments that the real one lacks, so this one's may not be real."]}, "run_times": {"this_property": ["r²SCAN+rVV10 relaxation in a fixed cell, 7 runs (36 atoms, 108 k-points, spin-polarised): from 2.7 min (3 steps) to 15 min (5 steps) on 16 vCPUs, summing to 53 min."]}}